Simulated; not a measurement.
{"formula": "C2H10Li2N2O8S2", "space_group": "C2/c", "property": "Seebeck coefficient against doping and temperature", "of": {"carriers": "holes"}, "method": {"name": "Boltzmann equation at a constant relaxation time, on r²SCAN's bands with spin–orbit coupling and without rVV10", "program": "The DFT code and BoltzTraP2 26.3.1", "known_error": "In our only tests with gaps over 1 eV in r²SCAN, on three oxides and TiCoSb, whose gaps reach 2.2 eV, it fell short of all 14 measured coefficients, typically by a third. Our checks add no k-points between the lines that a note describes, so a value can occasionally be off by several times what they show, above all where many bands cross near an edge, as in a supercell."}, "notes": ["Each mass is that of one parabolic band with as many holes and the same conductivity or Seebeck coefficient.", "The values without an axis are for grains of all orientations side by side. In so low a symmetry the axes are the conductivity's principal ones, which are found anew at each doping and temperature.", "While one sign of carrier conducts, the coefficient depends on how the relaxation time changes with energy, and not on its length. The second set of values has scattering in proportion to the density of states, which in doped crystals missed measurements by more, nearly always falling short, and sometimes had the wrong sign.", "The highest power factor is sought among the dopings of 10¹⁷ to 10²¹ per cm³ that give the coefficient the carriers' own sign, and leave the Fermi level within 0.5 eV of the gap.", "Doping only moves the Fermi level in the static crystal's bands, which is crude at 10²¹ per cm³. Phonon drag and polarons are left out, and whether the crystal can be so doped or so heated isn't calculated.", "The remaining notes are on the crystal's structure and ground state.", "The gap in r²SCAN+rVV10 is typically 20 to 30% too narrow, by our tests."], "caution": "Some of these results are doubtful; see the notes after them.", "structure": {"cell": {"a": 18.25, "b": 4.819, "c": 10.123, "beta": 99.85}, "sites": [["Li", "8f", 0.2469, 0.0544, 0.1494], ["C", "8f", 0.0127, 0.4904, 0.0753], ["O", "8f", 0.0883, 0.0312, 0.7872], ["O", "8f", 0.1592, 0.0262, 0.0133], ["O", "8f", 0.1639, 0.3658, 0.3674], ["O", "8f", 0.2234, 0.0637, 0.8225], ["N", "8f", 0.0948, 0.4855, 0.6068], ["H", "8f", -0.0024, 0.2912, 0.1148], ["H", "8f", 0.0111, 0.3424, 0.8726], ["H", "8f", 0.113, 0.2926, 0.5827], ["H", "8f", 0.1134, 0.4844, 0.2083], ["H", "8f", 0.1198, 0.3655, 0.0561], ["S", "8f", 0.1574, 0.0576, 0.3705]], "relaxed_in": "r²SCAN+rVV10", "starting_structure": "a measured one from the Crystallography Open Database"}, "values": {"net_doping_per_cm3": [1e+18, 1e+19, 1e+20, 1e+21], "seebeck_coefficient_microvolt_per_K": {"300 K": [833, 635, 437, 241], "600 K": [893, 695, 497, null], "900 K": [916, 718, 520, 320]}, "seebeck_coefficient_with_scattering_by_density_of_states_microvolt_per_K": {"300 K": [808, 610, 412, 221], "600 K": [899, 700, 502, 306], "900 K": [934, 735, 537, 339]}, "seebeck_coefficient_by_axis_microvolt_per_K": {"best conducting": {"300 K": [null, null, null, null], "600 K": [null, null, null, 312], "900 K": [929, 731, 532, 334]}, "second": {"300 K": [null, null, null, null], "600 K": [null, null, null, null], "900 K": [null, null, null, null]}, "third": {"300 K": [null, null, null, null], "600 K": [null, null, null, null], "900 K": [null, null, null, null]}}, "conductivity_over_relaxation_time_1e18_per_ohm_m_s": {"300 K": [null, null, null, null], "600 K": [null, null, null, null], "900 K": [null, null, null, null]}, "conductivity_over_relaxation_time_by_axis_1e18_per_ohm_m_s": {"best conducting": {"300 K": [null, null, null, null], "600 K": [null, null, null, 1.1], "900 K": [0.001, 0.01, 0.1, 0.99]}, "second": {"300 K": [null, null, null, null], "600 K": [null, null, null, null], "900 K": [null, null, null, null]}, "third": {"300 K": [null, null, null, null], "600 K": [null, null, null, null], "900 K": [null, null, null, null]}}, "fermi_level_below_the_valence_band_top_eV": {"300 K": [-0.2, -0.14, -0.08, -0.02], "600 K": [-0.45, -0.33, -0.21, -0.09], "900 K": [-0.7, -0.52, -0.35, -0.16]}, "conductivity_mass_in_electron_masses": {"300 K": [null, null, null, null], "600 K": [null, null, null, null], "900 K": [null, null, null, null]}, "seebeck_mass_in_electron_masses": {"300 K": [14, 14, 14, 14], "600 K": [null, null, null, null], "900 K": [8.8, 8.8, 8.8, null]}, "highest_power_factor_over_relaxation_time_1e10_W_per_m_K2_s": {"300 K": null, "600 K": null, "900 K": null}, "doping_at_that_power_factor_per_cm3": {"300 K": null, "600 K": null, "900 K": null}, "seebeck_coefficient_at_that_power_factor_microvolt_per_K": {"300 K": null, "600 K": null, "900 K": null}, "gap_of_these_bands_eV": 6.58}, "ground_state": {"method": "r²SCAN+rVV10", "program": "dft", "energy_above_hull_meV_per_atom": 52, "magnetic_order": "none"}, "notes_on_the_results": {"notes": ["The holes are so heavy that they may hop rather than move in bands, which the calculation assumes.", "The bands have a gap of 6.58 eV, against a gap of 6.58 eV without spin–orbit coupling. Without spin–orbit coupling the ground state has a narrower gap, of 6.46 eV, but these bands' own was kept.", "Within 0.3 eV of their top, the valence bands have maxima at the zone-boundary point k = (0.5, 0.5, 0) (one valley), at the zone-boundary point k = (0.5, 0.5, 0) (one valley, 0.02 eV lower), at the zone-boundary point k = (0.5, 0.5, 0) (one valley, 0.04 eV lower), at the zone-boundary point k = (0.5, 0.5, 0) (one valley, 0.08 eV lower) and further off at other points. Here k is in the reciprocal axes of the conventional cell. Valleys with a barrier of under 15 meV between them count as one. Where two bands cross, the interpolation can make the crossing look like a valley.", "The sums count the calculated bands' states within 1.2 eV of the band edges, with BoltzTraP2's limit on the Fermi function's argument (fd._FD_XMAX) set to 60. For the second set, our script finds the mean squared velocity at each energy in bins of 0.005 meV, on up to eight randomly shifted k-meshes.", "BoltzTraP2 interpolated the bands from 1,275 k-points that symmetry leaves distinct, and misses further points near the edges by about 1 meV. The crystal's lattice planes lie up to 10.0 Å apart, so each k-point near a band edge was put on a line of 16 across the zone, at right angles to those planes. As a check, the sums were repeated with lines of half as many, and with a Fourier series that is smoother from one line to the next, each time with other random shifts. That changes the given tables of Seebeck coefficients and conductivities by 5% or less, with a coefficient's size taken as at least 86 μV/K and at most 500. Any that it changes by over 5%, or doesn't give, is null, as is an axis's coefficient wherever its conductivity is. So is any mass or power factor that rests on one, or itself changes by over 10%, or whose best doping isn't settled."]}, "run_times": {"this_property": ["r²SCAN single point, 2 runs (52 atoms): 7 s (25 k-points) and 13 s (96 k-points) on 16 vCPUs (AMD EPYC).", "r²SCAN single point with band energies, 2 runs (52 atoms, 25 k-points): 10 s (bands at 14 k-points) and 18 s (bands at 62 k-points) on 16 vCPUs (AMD EPYC).", "r²SCAN+SOC single point with band energies, 3 runs (52 atoms, 25 k-points): from 59 s (bands at 33 k-points) to 79 s (bands at 108 k-points) on 16 vCPUs, summing to 3.4 min.", "r²SCAN+SOC single point with band energies, 6 runs (52 atoms, 25 k-points): from 2.7 min to 9.3 min (both of those: bands at 190 k-points) on 16 vCPUs (Intel Xeon), summing to 35 min.", "BoltzTraP2, band interpolation and Boltzmann transport, 3 runs (52 atoms, 16 bands): from 30 s (647 irreducible k-points) to 36 s (1,275 irreducible k-points) on 4 vCPUs (Intel Xeon), summing to 98 s.", "BoltzTraP2, band interpolation and search for valleys (52 atoms, 16 bands, 139 irreducible k-points): 3 s on 4 vCPUs (AMD EPYC).", "Together these used 10 vCPU-hours."]}}